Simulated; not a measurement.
{"subject": "Segregation of Cu in place of Ni to the Σ5 (210)[001] symmetric tilt boundary of NiAl (CsCl type)", "series": ["Guests in place of Ni at the Σ5 (210)[001] symmetric tilt boundary of NiAl (CsCl type), in which the guest changes", "Cu in place of Ni at the grain boundaries of NiAl (CsCl type), in which the boundary changes"], "method": "Plane-wave PAW r²SCAN, at a cutoff of 480 eV, with no spin–orbit coupling, zero-point energy or entropy. The periodic cell has 176 sites and one guest for every 0.73 nm² of the boundary, 8.6 Å from its images. Its size is fixed, and its second boundary, whose atoms are held, is 14.4 Å away. The learned potential PET-MAD proposed forms at the boundary from 39 starts. r²SCAN relaxed 5 of those forms, mostly the likeliest to be lowest. The perfect crystal, in a cell of 128 sites, was searched likewise. Throughout, the perfect crystal included, the guest replaces one Ni atom. It may prefer another sort of site, which isn't compared here. A guest beside a vacancy wasn't tried, and a large one may lie lower there. Relaxations ran to 0.015 eV/Å, looser than the program's default, on 5 k-points with a Gaussian smearing of 0.25 eV. Each energy is a single point on 27 k-points, at a smearing of 0.15 eV, with a search for lower electronic states, extrapolated to no smearing. In those the program solves a few k-points and interpolates to the rest, which isn't its default, and the search's trials take a coarser mesh. The other cells' meshes are about as dense. The other methods are such single points on r²SCAN's lowest structures, scaled to their own volume of NiAl: PBEsol (360 eV, lengths × 0.9993) and RPBE (360 eV, lengths × 1.0186). Neighbours are an element's atoms up to 1.25 times as far as its nearest. A segregation energy is a form's energy less that of the guest's lowest form in the perfect crystal, so a negative one means that the boundary binds it. Whether the guest would dissolve or precipitate isn't tested.", "known_errors": "In our tests on 6 cases in conducting compounds, twice the area moved the lowest segregation energy by 0.03 eV on average (3% of the mean size, and at most 0.05 eV), and the change in the work of separation by 0.02 eV on average (2% of the mean size, and at most 0.03 eV). Harder searches on other potentials found a form over 0.05 eV lower, in the bulk or at the boundary, in 1 of 20 random cases, and on the faces in 1 of 20. The wider cells were of NiAl, RuAl and TiN, the searches were in those, ZrN and TaN, and neither had a silicide or an antisite.", "lab_check": "Too few measurements could be compared to pass or fail our segregation energies in conducting compounds. Against the only one, a loosely measured free energy in NiAl, r²SCAN bound the guest too strongly, by 438% of the measured size.", "clean_boundary": {"method": "r²SCAN", "crystal": "CsCl type", "sigma": 5, "disorientation_deg": 36.87, "energy_J_m2": 1.189, "excess_volume_A": 0.34, "work_of_separation_J_m2": 3.28, "roomiest_hole_radius_A": 1.98, "roomiest_hole_radius_in_the_bulk_A": 1.6, "repeat_in_coincidence_cells": 1, "found_by": "A search of 932 trials on interatomic potentials, ranked by the learned PET-MAD, varied the grains' slide, the boundary's number of atoms and its repeat, at the crystal's composition. r²SCAN relaxed the lowest candidates, and this is the lowest of those that ended soundly, or the simplest that ties with it."}, "in_the_perfect_crystal": [{"form": "in place of Ni", "r²SCAN": {"site_without_the_guest": {"neighbours": "8 Al at a mean 2.48 Å and 6 Ni at a mean 2.86 Å", "Voronoi_volume_A3": 11.7}, "guest_to_neighbours_A": {"Al": [2.51, 2.51, 2.51, 2.51, 2.51, 2.51, 2.51, 2.51], "Ni": [2.87, 2.87, 2.87, 2.87, 2.87, 2.87]}, "guest_Voronoi_volume_A3": 12.1, "largest_move_of_the_host_A": 0.03, "guest_Bader_charge_e": -1.46}}], "at_the_boundary": [{"form": "in place of Ni, 0.3 Å from the plane", "such_places_per_nm2": 5.45, "r²SCAN": {"site_without_the_guest": {"neighbours": "6 Al at a mean 2.48 Å and 6 Ni at a mean 2.72 Å", "Voronoi_volume_A3": 12.1}, "guest_to_neighbours_A": {"Ni": [2.45, 2.45, 2.69, 2.87, 2.87, 2.91], "Al": [2.45, 2.45, 2.5, 2.51, 2.57, 2.7]}, "guest_Voronoi_volume_A3": 12.5, "largest_move_of_the_host_A": 0.06, "guest_Bader_charge_e": -1.12, "segregation_energy_eV": -0.31}}, {"form": "in place of Ni, 1.6 Å from the plane (the tightest site)", "such_places_per_nm2": 5.45, "r²SCAN": {"site_without_the_guest": {"neighbours": "6 Al at a mean 2.41 Å and 6 Ni at a mean 2.69 Å", "Voronoi_volume_A3": 11.3}, "guest_to_neighbours_A": {"Al": [2.44, 2.44, 2.47, 2.47, 2.48, 2.48], "Ni": [2.45, 2.45, 2.69, 2.77, 2.88, 2.89]}, "guest_Voronoi_volume_A3": 11.7, "largest_move_of_the_host_A": 0.05, "guest_Bader_charge_e": -1.29, "segregation_energy_eV": -0.25}}, {"form": "in place of Ni, 2.7 Å from the plane", "such_places_per_nm2": 5.45, "r²SCAN": {"site_without_the_guest": {"neighbours": "8 Al at a mean 2.51 Å and 6 Ni at a mean 2.82 Å", "Voronoi_volume_A3": 11.9}, "guest_to_neighbours_A": {"Al": [2.51, 2.51, 2.52, 2.52, 2.57, 2.57, 2.58, 2.58], "Ni": [2.63, 2.74, 2.87, 2.87, 2.93, 2.94]}, "guest_Voronoi_volume_A3": 12.3, "largest_move_of_the_host_A": 0.07, "guest_Bader_charge_e": -1.15, "segregation_energy_eV": -0.05}}, {"form": "in place of Ni, 1.6 Å from the plane", "such_places_per_nm2": 5.45, "r²SCAN": {"site_without_the_guest": {"neighbours": "7 Al at a mean 2.44 Å and 5 Ni at a mean 2.84 Å", "Voronoi_volume_A3": 12.1}, "guest_to_neighbours_A": {"Al": [2.42, 2.47, 2.47, 2.48, 2.48, 2.52, 2.52], "Ni": [2.76, 2.8, 2.86, 2.87, 2.91]}, "guest_Voronoi_volume_A3": 12.6, "largest_move_of_the_host_A": 0.07, "guest_Bader_charge_e": -1.7, "segregation_energy_eV": 0.0}}, {"form": "in place of Ni, 2.6 Å from the plane (the roomiest site)", "such_places_per_nm2": 5.45, "r²SCAN": {"site_without_the_guest": {"neighbours": "8 Al at a mean 2.50 Å and 5 Ni at a mean 2.84 Å", "Voronoi_volume_A3": 12.1}, "guest_to_neighbours_A": {"Al": [2.52, 2.53, 2.53, 2.53, 2.54, 2.54, 2.55, 2.55], "Ni": [2.73, 2.81, 2.87, 2.87, 2.94]}, "guest_Voronoi_volume_A3": 12.5, "largest_move_of_the_host_A": 0.06, "guest_Bader_charge_e": -1.5, "segregation_energy_eV": 0.02}}], "lowest_form": {"segregation_energy_eV": {"r²SCAN": -0.31, "PBEsol": -0.29, "RPBE": -0.27}, "agreement": "The methods agree on the sign. In r²SCAN, PBEsol and RPBE the boundary binds the guest. They span 0.04 eV, or 13% of the largest."}, "cohesion": {"method": "The cell is parted at the weakest cut that was found for the clean boundary (others may be as weak) by 13 Å of vacuum, with a dipole correction, and relaxed. The change in the work of separation is the guest's energy on the faces less that in its lowest form at the boundary (Rice and Wang's measure), so a positive one strengthens it and a negative one embrittles it. This is ideal brittle parting, with no plasticity, and it matters only as far as the guest gathers there. r²SCAN relaxed 3 of the potential's forms on the faces.", "lab_check": "Too few measurements could be compared to pass or fail our changes to cohesion in conducting compounds. r²SCAN had the right sign for 0 of 2 guests that mechanical tests find to strengthen NiAl's boundaries, or for 2 of 2 with the guest left where the cut finds it. No other compound was checked.", "doubts": ["Some of these results are doubtful; see the notes after them."], "with_the_guest_in_its_lowest_form_on_or_just_under_either_face": {"form": "in place of Ni, in the outermost plane of a face that ends in Al and Ni", "r²SCAN": {"site_without_the_guest": {"neighbours": "4 Al at a mean 2.39 Å and 4 Ni at a mean 2.82 Å"}, "guest_to_neighbours_A": {"Al": [2.44, 2.44, 2.53, 2.54], "Ni": [2.81, 2.85, 2.86, 2.93]}, "largest_move_of_the_host_A": 0.03, "guest_Bader_charge_e": -0.79, "change_in_work_function_eV": 0.03, "segregation_energy_eV": -0.77}, "change_in_work_of_separation_eV_per_guest": {"r²SCAN": -0.46, "PBEsol": -0.48, "RPBE": -0.46}, "at_this_coverage": {"r²SCAN": {"J_m2": -0.1, "percent_of_the_clean_work": -3.1}}, "agreement": "The methods agree on the sign. In r²SCAN, PBEsol and RPBE it lowers the work of separation of the boundary. They span 0.02 eV, or 4% of the largest."}, "with_the_guest_left_where_that_cut_finds_it": "the same form", "notes_on_the_results": {"doubts": ["In r²SCAN, on the faces, the cell without the guest is magnetic, which may be an artefact."]}}, "structure": {"about": "The lowest form at the boundary, relaxed in r²SCAN, in Å, from the guest outwards. The boundary is normal to z.", "cell": [[5.728, 6.404, 0.0], [-5.728, 6.404, 0.0], [0.0, 0.0, 28.848]], "atoms": "Cu 0.00 0.00 0.00; Ni 1.42 0.49 1.93; Al 1.45 0.70 -1.84; Ni -1.43 0.49 1.93; Al -1.46 0.70 -1.84; Al 1.46 -1.99 -0.43; Al -1.46 -1.99 -0.43; Al 0.00 2.32 1.10; Ni 0.00 -1.24 -2.39; Al 0.00 -1.47 2.27; Ni 2.86 -0.06 -0.03; Ni -2.87 -0.06 -0.03; Ni 0.00 2.61 -1.29; Al 2.85 2.27 1.07; Al -2.86 2.27 1.07; Al 0.00 1.13 3.72; Al 2.86 -1.46 2.21; Al -2.87 -1.46 2.21; Ni 2.87 -1.25 -2.42; Ni -2.87 -1.25 -2.42; Ni 0.00 1.34 -3.74; Ni 0.00 -3.77 -1.29; Ni 2.85 2.61 -1.30; Ni -2.86 2.61 -1.30; Al 0.00 -4.13 1.08; Ni 1.43 3.06 2.97; Ni -1.44 3.06 2.97; Ni 1.44 -0.85 4.26; Ni -1.44 -0.85 4.26; Al 1.43 -0.57 -4.37; Al -1.43 -0.57 -4.37; Al 1.43 -3.13 -3.13; Al -1.43 -3.13 -3.13; Al 1.42 4.44 -0.43; Al -1.43 4.44 -0.43; Ni 1.43 -3.36 2.97; Ni -1.44 -3.36 2.97; Al 4.30 0.70 -1.80; Al -4.30 0.70 -1.80; Ni 4.28 0.50 1.93; Ni -4.29 0.50 1.93; Al 1.43 3.27 -3.14; Al -1.43 3.27 -3.14; Al 2.86 1.13 3.72; Al -2.87 1.13 3.72; Ni 2.87 1.35 -3.75; Ni -2.88 1.35 -3.75; Al 0.00 4.96 2.22; Ni 0.00 -2.48 -5.02; Al 0.00 -2.73 4.91; Ni 0.00 5.16 -2.42; Ni 1.43 1.78 5.59; Ni -1.43 1.78 5.59; Ni 4.29 -0.85 4.25; Ni -4.30 -0.85 4.25; Al 0.00 3.68 4.91; Al 4.29 -0.57 -4.37; Al -4.30 -0.57 -4.37; Al 1.43 1.99 -5.67; Al -1.43 1.99 -5.67; Al 0.00 -0.16 6.20; Ni 2.86 -2.47 -5.01; Ni -2.86 -2.47 -5.01; Ni 0.00 -5.06 -3.74; Ni 0.00 0.07 -6.29; Al 2.86 -2.73 4.91; Al -2.87 -2.73 4.91; Ni 0.00 6.36 -0.02; Ni 0.00 3.93 -5.02; Al 0.00 -5.28 3.71; Al 2.86 -0.16 6.20; Al -2.87 -0.16 6.20; Ni 2.86 0.07 -6.30; Ni -2.87 0.07 -6.30; Ni 1.43 -2.07 6.81; Ni -1.43 -2.07 6.81; Al 1.43 -1.86 -6.93; Al -1.43 -1.86 -6.93; Al 1.43 -4.41 -5.68; Al -1.43 -4.41 -5.68; Ni 1.43 -4.62 5.59; Ni -1.43 -4.62 5.59; Al 0.00 2.40 7.50; Ni 0.00 2.61 -7.62; Ni 1.43 4.34 6.81; Ni -1.43 4.34 6.81; Ni 1.43 0.47 8.14; Ni -1.43 0.47 8.14; Al 2.86 2.40 7.50; Al -2.87 2.40 7.50; Al 1.43 0.70 -8.23; Al -1.43 0.70 -8.23; Al 1.43 4.54 -6.93; Al -1.43 4.54 -6.93; Al 0.00 -4.00 7.50; Ni 0.00 -3.80 -7.62; Ni 2.86 2.61 -7.62; Ni -2.86 2.61 -7.62; Al 0.00 6.24 6.20; Al 0.00 -1.45 8.76; Ni 0.00 -1.24 -8.84; Ni 0.00 -6.33 -6.30; Ni 4.29 0.47 8.14; Ni -4.30 0.47 8.13; Al 4.29 0.70 -8.23; Al -4.30 0.70 -8.23; Al 2.86 -1.45 8.76; Al -2.87 -1.45 8.76; Ni 2.86 -1.24 -8.84; Ni -2.86 -1.24 -8.84; Ni 1.43 3.01 9.42; Ni -1.43 3.01 9.42; Al 0.00 4.95 8.76; Ni 1.43 -3.39 9.42; Ni -1.43 -3.39 9.42; Al 0.00 1.11 10.06; Al 1.43 -3.14 -9.53; Al -1.43 -3.14 -9.53; Al 1.43 3.27 -9.52; Al -1.43 3.27 -9.52; Ni 0.00 5.16 -8.84; Ni 0.00 1.39 -10.18; Al 2.86 1.11 10.06; Al -2.87 1.11 10.06; Ni 2.86 1.39 -10.18; Ni -2.86 1.39 -10.18; Ni 1.43 -0.80 10.70; Ni -1.43 -0.80 10.70; Al -1.43 -0.59 -10.71; Al 1.43 -0.59 -10.71; Ni 0.00 -5.01 -10.18; Al 0.00 -5.29 10.06; Ni 4.30 -0.80 10.70; Ni -4.30 -0.80 10.70; Al 4.30 -0.59 -10.71; Al -4.30 -0.59 -10.71; Al 0.00 -2.73 11.29; Ni 0.00 -2.51 -11.46; Al 0.00 3.67 11.30; Al 2.86 -2.73 11.30; Al -2.86 -2.73 11.29; Ni -2.86 -2.51 -11.46; Ni 2.86 -2.51 -11.46; Ni 0.00 3.89 -11.46; Ni 1.43 1.78 12.01; Ni -1.43 1.78 12.01; Al 1.43 2.00 -12.21; Al -1.43 2.00 -12.21; Ni 0.00 0.05 -12.50; Al 0.00 -0.16 12.63; Ni 2.86 0.05 -12.50; Ni -2.86 0.05 -12.50; Ni 1.43 -4.62 12.01; Ni -1.43 -4.62 12.01; Al 2.86 -0.16 12.63; Al -2.86 -0.16 12.63; Al 1.43 -4.40 -12.21; Al -1.43 -4.40 -12.21; Ni 1.43 -2.08 13.13; Ni -1.43 -2.08 13.13; Al 1.43 -1.73 -13.35; Al -1.43 -1.73 -13.35; Ni -1.43 4.32 13.13; Ni 1.43 4.32 13.13; Ni 0.00 -6.35 -12.50; Al 0.00 6.25 12.63; Al 0.00 2.50 14.00; Al 1.43 4.67 -13.35; Al -1.43 4.67 -13.35; Ni 1.43 0.60 14.40; Ni -1.43 0.60 14.40; Al 2.86 2.50 14.00; Al -2.86 2.50 14.00; Al 0.00 -3.90 14.00; Ni 4.30 0.60 14.40; Ni -4.30 0.60 14.40"}, "run_times": ["relaxations with the learned potential PET-MAD, which propose the guest's sites, 3 runs (128 to 176 atoms): 53 to 140 s each on 16 vCPUs (AMD EPYC, Intel Xeon).", "r²SCAN relaxation, 9 runs (128 to 176 atoms): 86 to 294 s each on 8 vCPUs (AMD EPYC, AMD EPYC 9755, Intel Xeon).", "r²SCAN single point, with a search for lower electronic states, in the DFT code, 3 runs (128 to 176 atoms): 30 to 138 s each on one H200.", "PBEsol stresses of the perfect crystal, for its lattice, in the DFT code (2 atoms): 5 s on 16 vCPUs (AMD EPYC).", "PBEsol single point, with a search for lower electronic states, in the DFT code, 2 runs (128 to 176 atoms): 21 to 22 s each on one H200.", "PBEsol single point, with a search for lower electronic states, in the DFT code, 3 runs (128 to 176 atoms): 56 to 1,007 s each on 16 vCPUs (AMD EPYC, AMD EPYC 9755).", "RPBE stresses of the perfect crystal, for its lattice, in the DFT code (2 atoms): 7 s on 16 vCPUs (AMD EPYC).", "RPBE single point, with a search for lower electronic states, in the DFT code, 3 runs (128 to 176 atoms): 21 to 34 s each on one H200.", "RPBE single point, with a search for lower electronic states, in the DFT code, 3 runs (128 to 176 atoms): 88 to 647 s each on 16 vCPUs (AMD EPYC).", "r²SCAN single point, with a search for lower electronic states, in the DFT code, 6 runs (176 atoms): 660 to 2,398 s each on 16 vCPUs (AMD EPYC, Intel Xeon).", "r²SCAN relaxation (176 atoms): 12 s on one H100.", "r²SCAN relaxation, 4 runs (176 atoms): 156 to 616 s each on 16 vCPUs (AMD EPYC, Intel Xeon).", "r²SCAN single point, with a search for lower electronic states, in the DFT code (176 atoms): 1,466 s on 32 vCPUs (AMD EPYC).", "PBEsol single point, with a search for lower electronic states, in the DFT code (176 atoms): 36 s on one H100."]}